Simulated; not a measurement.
{"formula": "FrPd2O3", "space_group": "R-3m", "property": "relaxed structure and formation energy", "method": {"name": "r²SCAN", "program": "dft", "known_error": "On oxides and halides in our tests, it missed measured formation enthalpies by 0.07 eV per atom and volumes by 1% on average."}, "notes": ["A learned potential took the relaxation's first steps, and DFT finished it. No distortion of lower symmetry was looked for, except any that an order of spins or orbitals brings, so the crystal may be unstable against one.", "The values with spin–orbit coupling rest on a further run, with no atom moved. All the others leave it out.", "The hull is built from a list of measured and predicted phases of these elements, in the same method. Most of those were relaxed by a learned potential and then loosely by DFT, which in a few left the potential's cell as it was.", "A label such as Pd1 counts that element's sites, in the structure's order.", "Our list of phases has no other structure of this formula, so none was compared.", "Nearly all the compounds of Fr from which the hull is built are copies of like elements' compounds, so a missing competing phase is likelier than usual.", "Francium has no stable isotope, so this crystal is radioactive.", "With spin–orbit coupling a gap in r²SCAN is usually too narrow, so it needn't be nearer the real one than the gap without."], "caution": "Some of these results are doubtful; see the notes after them.", "structure": {"cell": {"a": 6.242, "c": 20.628}, "sites": [["Fr", "6c", 0, 0, 0.1715], ["Pd", "3a", 0, 0, 0], ["Pd", "9e", 0.5, 0, 0], ["O", "18h", 0.1659, 0.8341, 0.7132]], "relaxed_in": "r²SCAN", "before_relaxation": {"source": "a guess, made by putting other elements into another crystal's structure, with its cell estimated from like compounds, by learned potentials and a fit to DFT's volumes", "space_group": "R-3m", "cell": {"a": 6.267, "c": 20.527}, "sites": [["Fr", "6c", 0, 0, 0.1715], ["Pd", "3a", 0, 0, 0], ["Pd", "9e", 0.5, 0, 0], ["O", "18h", 0.1662, 0.8338, 0.7147]]}}, "values": {"formation_energy_eV_per_atom": -0.845, "energy_above_hull_meV_per_atom": 0, "band_gap_eV": 0.76, "gap_is_direct": false, "least_direct_gap_eV": 0.92, "density_g_per_cm3": 6.93, "volume_Å3_per_atom": 19.33, "magnetic_order": "none", "formation_energy_with_spin_orbit_eV_per_atom": -0.85, "band_gap_with_spin_orbit_eV": 0.65, "least_direct_gap_with_spin_orbit_eV": 0.8, "dimensions_of_bonding": 3, "is_polar": false, "nearest_neighbours_Å": {"Pd–O": 2.04, "Fr–O": 2.98}, "neighbours": {"Fr": "6 O (3 at 2.98 and 3 at 3.15 Å)", "Pd1": "6 O at 2.05 Å [PdO₆ octahedron, angles 80 to 100°]", "Pd2": "4 O at 2.04 Å [PdO₄ square, angles 81 to 99°]", "O": "3 Pd (2 at 2.04 and 1 at 2.05 Å) and 2 Fr at 2.98 and 3.15 Å"}, "shortest_distances_of_other_pairs_Å": {"Pd–Pd": 3.12, "Fr–Pd": 3.54, "Fr–Fr": 3.61}, "lowest_mixture_of_other_formulas": [{"formula": "Fr3Pd2O4", "space_group": "Cmcm", "share_of_atoms": 0.45, "formation_energy_eV_per_atom": -1.065, "structure_is_by_analogy": true}, {"formula": "PdO", "space_group": "P4_2/mmc", "share_of_atoms": 0.333, "formation_energy_eV_per_atom": -0.586, "structure_is_from": "the Materials Project"}, {"formula": "FrPd4O8", "space_group": "R-3m", "share_of_atoms": 0.217, "formation_energy_eV_per_atom": -0.654, "structure_is_by_analogy": true}], "energy_above_that_mixture_meV_per_atom": -28}, "notes_on_the_results": {"notes": ["Through its 6 O, Pd1 shares edges with 6 Pd. Through its 4 O, Pd2 shares edges with 2 Pd, and corners with 4 Pd (Pd–O–Pd 100°). That count leaves out Fr.", "The formation energy is relative to bcc Fr (a calculated form, as the solid has never been made), fcc Pd (ferromagnetic in r²SCAN, unlike the real metal; the moments lower that metal by about 10 meV per Pd atom) and O₂ molecules.", "The relaxed crystal is itself among the listed phases, one built by analogy with a form of KPd₂O₃.", "No moments survive from a start with parallel spins.", "The band gap is indirect, from the zone-boundary point k = (0, 0, 1.5) to a point near k = (0.28, 0.28, 0). The least direct gap lies at the zone-boundary point k = (0, 0, 1.5). Here k is in the reciprocal axes of the conventional cell.", "In our tests on compounds of Rh, Ir, Pd, Pt or Au with oxygen or a halogen, so narrow a gap in r²SCAN was typically 45 to 65% narrower than HSE06's, which may itself be too wide."]}, "run_times": {"relaxation_and_ground_state": ["The learned potential PET-MAD, first guess at the structure, which DFT may not use (12 atoms): 20 s on 4 vCPUs (AMD EPYC).", "r²SCAN single point, 4 runs (12 atoms): from 15 s (4×4×4 k-mesh) to 46 s (50 k-points, spin-polarised) on 4 vCPUs (Intel Xeon), summing to 2.0 min.", "r²SCAN relaxation (12 atoms, 108 k-points, 5 steps): 15 s on 16 vCPUs (AMD EPYC).", "r²SCAN single point with band energies (12 atoms, 100 k-points, bands at 91 k-points): 12 s on 16 vCPUs (Intel Xeon).", "r²SCAN single point with band energies, 2 runs (12 atoms, 100 k-points): 20 s (bands at 12 k-points) and 26 s (bands at 36 k-points) on 4 vCPUs (Intel Xeon).", "r²SCAN+SOC single point with band energies, 2 runs (12 atoms, 4×4×4 k-mesh): 39 s (bands at 11 k-points) and 5.2 min (with a search for the band edges over many further k-points) on 16 vCPUs (Intel Xeon).", "Together these used 1.9 vCPU-hours."]}}